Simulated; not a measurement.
{"material": "amorphous P₀.₈Dy₀.₂O₁.₆₇N₀.₄₂ on GaN", "family": "amorphous insulators on GaN and silicon carbide", "design": {"channel": "GaN", "host": "P", "guest": "Dy", "share": 0.2, "nitrogen": 0.2}, "what": "one periodic stack of amorphous P₀.₈Dy₀.₂O₁.₆₇N₀.₄₂ and GaN(0001), with two interfaces", "formula": "Dy8Ga120H18N138O74P32", "method": "Quenched from the melt with the learned potential PET-MAD, and partly relaxed in r²SCAN (our DFT code) with the channel's inner planes held. The barriers use this stack's line-up, HSE06 edges for the channel, and dielectric-dependent PBE0 edges for the vibrating glass. The channel is two mirrored halves, whose backs are capped with hydrogen and face each other across a gap.", "check_against_measurements": {"summary": "Barriers for holes were compared with 18 photoemission values from three groups, mostly of simple oxides on GaN. A change of insulator within one group's values was 0.63 eV off, against 1.03 eV for predicting no change, but among the metal oxides alone it was hardly better than predicting no change. Barriers for electrons failed the same check (1.6 eV off, no better than no change), and oxynitrides, the interface's own dipole and the other properties are unchecked.", "properties": {"barrier for holes": {"bar": "missed, with an error in a change of 0.63 eV, where 0.5 was allowed and predicting no change gives 1.03", "least_change_taken_as_resolved": "0.65 eV"}}, "failed": {"barrier for electrons": "an error in a change of 1.63 eV, against a bar of 0.50 and 1.60 for predicting no change"}}, "known_limit": "Against 12 measured cases on GaN and SiC, ten of this method's conduction edges were within about 0.8 eV, as often high as low. MgO's was about 3 eV too low, and that of an oxide of Al and Ti 1.5 eV too high. So a change in the barrier for electrons between insulators was no better than predicting none. Where our DFT code holds a lanthanide's 4f shell in the core, it uses pslibrary's PAW files with an added f projector. That projector was set by agreement with VASP, so a repeat in VASP isn't wholly independent.", "caveats": ["The learned potential treated Dy as Y. DFT has Dy with its 4f shell in the core, so the edges leave out any 4f levels.", "By our own rule, a cell is partly crystallised if its cations' strongest Bragg peak is over half a perfect crystal's. Glassy ones have 0.15 to 0.4 of it, and some lie between.", "The hybrid's gaps of these glasses can miss those of real films by about 2 eV either way. Silica's is 9.9 eV against a measured 8.9 (Afanas'ev and Stesmans, 2000), and MgO's barriers on GaN are 2.3 eV for holes and 0.1 for electrons, against a measured 1.2 and 2.8 (Supardan and colleagues, 2019)."], "quench_ps": 13.8, "partly_crystallised": false, "strongest_bragg_peak_of_the_cations": 0.161, "barriers_ev": {"electrons": 4.267, "holes": 0.679}, "r2scan_gap_at_one_k_point_ev": 0.032, "largest_force_left_ev_angstrom": 0.156, "structure_from_learned_potential": {"lattice_angstrom": [[9.567, 5.524, 0.0], [-9.567, 5.524, 0.0], [0.0, 0.0, 50.263]], "sites_fractional": [["Ga", 0.9996, 0.502, 0.555], ["Ga", 0.1672, 0.836, 0.5588], ["Ga", 0.9968, 0.0014, 0.5562], ["Ga", 0.1691, 0.3298, 0.5567], ["Ga", 0.3264, 0.6537, 0.56], ["Ga", 0.3329, 0.1684, 0.559], ["Ga", 0.5088, 0.5077, 0.5593], ["Ga", 0.668, 0.8402, 0.5569], ["Ga", 0.5127, 0.0049, 0.5623], ["Ga", 0.666, 0.3355, 0.56], ["Ga", 0.835, 0.667, 0.5559], ["Ga", 0.832, 0.1774, 0.5607], ["N", 0.17, 0.6712, 0.5459], ["N", 0.3399, 0.0012, 0.5481], ["N", 0.1671, 0.1634, 0.5436], ["N", 0.3385, 0.4977, 0.5452], ["N", 0.4925, 0.8262, 0.5471], ["N", 0.4973, 0.3364, 0.5462], ["N", 0.6691, 0.6708, 0.5439], ["N", 0.8332, 0.0106, 0.5454], ["N", 0.6675, 0.1724, 0.5451], ["N", 0.831, 0.4999, 0.5441], ["N", 0.0022, 0.8357, 0.5449], ["N", 0.0035, 0.3354, 0.5451], ["Ga", 0.1682, 0.6679, 0.5068], ["Ga", 0.3357, 0.0007, 0.508], ["Ga", 0.1675, 0.1666, 0.5059], ["Ga", 0.3349, 0.5001, 0.5068], ["Ga", 0.4982, 0.8324, 0.5077], ["Ga", 0.4998, 0.3341, 0.5074], ["Ga", 0.6661, 0.6665, 0.5061], ["Ga", 0.8332, 0.0024, 0.5068], ["Ga", 0.6669, 0.1675, 0.5072], ["Ga", 0.8316, 0.4989, 0.5061], ["Ga", 0.0005, 0.8337, 0.5063], ["Ga", 0.9996, 0.332, 0.5066], ["N", 0.0, 0.5, 0.4938], ["N", 0.1667, 0.8333, 0.4938], ["N", 0.0, 0.0, 0.4938], ["N", 0.1667, 0.3333, 0.4938], ["N", 0.3333, 0.6667, 0.4938], ["N", 0.3333, 0.1667, 0.4938], ["N", 0.5, 0.5, 0.4938], ["N", 0.6667, 0.8333, 0.4938], ["N", 0.5, 0.0, 0.4938], ["N", 0.6667, 0.3333, 0.4938], ["N", 0.8333, 0.6667, 0.4938], ["N", 0.8333, 0.1667, 0.4938], ["Ga", 0.0, 0.5, 0.4549], ["Ga", 0.1667, 0.8333, 0.4549], ["Ga", 0.0, 0.0, 0.4549], ["Ga", 0.1667, 0.3333, 0.4549], ["Ga", 0.3333, 0.6667, 0.4549], ["Ga", 0.3333, 0.1667, 0.4549], ["Ga", 0.5, 0.5, 0.4549], ["Ga", 0.6667, 0.8333, 0.4549], ["Ga", 0.5, 0.0, 0.4549], ["Ga", 0.6667, 0.3333, 0.4549], ["Ga", 0.8333, 0.6667, 0.4549], ["Ga", 0.8333, 0.1667, 0.4549], ["N", 0.1667, 0.6667, 0.4421], ["N", 0.3333, 1.0, 0.4421], ["N", 0.1667, 0.1667, 0.4421], ["N", 0.3333, 0.5, 0.4421], ["N", 0.5, 0.8333, 0.4421], ["N", 0.5, 0.3333, 0.4421], ["N", 0.6667, 0.6667, 0.4421], ["N", 0.8333, 1.0, 0.4421], ["N", 0.6667, 0.1667, 0.4421], ["N", 0.8333, 0.5, 0.4421], ["N", 0.0, 0.8333, 0.4421], ["N", 1.0, 0.3333, 0.4421], ["Ga", 0.1667, 0.6667, 0.4032], ["Ga", 0.3333, 1.0, 0.4032], ["Ga", 0.1667, 0.1667, 0.4032], ["Ga", 0.3333, 0.5, 0.4032], ["Ga", 0.5, 0.8333, 0.4032], ["Ga", 0.5, 0.3333, 0.4032], ["Ga", 0.6667, 0.6667, 0.4032], ["Ga", 0.8333, 1.0, 0.4032], ["Ga", 0.6667, 0.1667, 0.4032], ["Ga", 0.8333, 0.5, 0.4032], ["Ga", 0.0, 0.8333, 0.4032], ["Ga", 1.0, 0.3333, 0.4032], ["N", 0.0, 0.5, 0.3905], ["N", 0.1667, 0.8333, 0.3905], ["N", 0.0, 0.0, 0.3905], ["N", 0.1667, 0.3333, 0.3905], ["N", 0.3333, 0.6667, 0.3905], ["N", 0.3333, 0.1667, 0.3905], ["N", 0.5, 0.5, 0.3905], ["N", 0.6667, 0.8333, 0.3905], ["N", 0.5, 0.0, 0.3905], ["N", 0.6667, 0.3333, 0.3905], ["N", 0.8333, 0.6667, 0.3905], ["N", 0.8333, 0.1667, 0.3905], ["Ga", 0.0, 0.5, 0.3515], ["Ga", 0.1667, 0.8333, 0.3515], ["Ga", 0.0, 0.0, 0.3515], ["Ga", 0.1667, 0.3333, 0.3515], ["Ga", 0.3333, 0.6667, 0.3515], ["Ga", 0.3333, 0.1667, 0.3515], ["Ga", 0.5, 0.5, 0.3515], ["Ga", 0.6667, 0.8333, 0.3515], ["Ga", 0.5, 0.0, 0.3515], ["Ga", 0.6667, 0.3333, 0.3515], ["Ga", 0.8333, 0.6667, 0.3515], ["Ga", 0.8333, 0.1667, 0.3515], ["N", 0.1667, 0.6667, 0.3388], ["N", 0.3333, 1.0, 0.3388], ["N", 0.1667, 0.1667, 0.3388], ["N", 0.3333, 0.5, 0.3388], ["N", 0.5, 0.8333, 0.3388], ["N", 0.5, 0.3333, 0.3388], ["N", 0.6667, 0.6667, 0.3388], ["N", 0.8333, 1.0, 0.3388], ["N", 0.6667, 0.1667, 0.3388], ["N", 0.8333, 0.5, 0.3388], ["N", 0.0, 0.8333, 0.3388], ["N", 1.0, 0.3333, 0.3388], ["H", 0.3333, 1.0, 0.3185], ["H", 0.1667, 0.1667, 0.3185], ["H", 0.3333, 0.5, 0.3185], ["H", 0.5, 0.8333, 0.3185], ["H", 0.6667, 0.6667, 0.3185], ["H", 0.6667, 0.1667, 0.3185], ["H", 0.8333, 0.5, 0.3185], ["H", 0.0, 0.8333, 0.3185], ["H", 1.0, 0.3333, 0.3185], ["Ga", 0.9934, 0.4942, 0.0012], ["Ga", 0.1678, 0.8312, 0.0013], ["Ga", 0.996, 0.0023, 0.0003], ["Ga", 0.1663, 0.347, 0.9997], ["Ga", 0.3117, 0.6404, 0.9981], ["Ga", 0.3289, 0.1629, 0.0002], ["Ga", 0.495, 0.499, 0.9998], ["Ga", 0.6635, 0.8325, 0.9981], ["Ga", 0.4973, 0.9939, 0.0019], ["Ga", 0.6634, 0.3297, 0.0017], ["Ga", 0.8296, 0.6659, 0.0057], ["Ga", 0.8337, 0.164, 0.9989], ["N", 0.1596, 0.6633, 0.0129], ["N", 0.3309, 0.9994, 0.014], ["N", 0.1653, 0.1719, 0.0105], ["N", 0.3355, 0.4971, 0.0152], ["N", 0.4871, 0.8192, 0.0105], ["N", 0.495, 0.3304, 0.0116], ["N", 0.663, 0.6651, 0.0124], ["N", 0.8304, 0.9981, 0.0138], ["N", 0.6655, 0.1625, 0.0123], ["N", 0.8285, 0.4993, 0.014], ["N", 0.0, 0.8344, 0.0115], ["N", 0.9925, 0.3279, 0.014], ["Ga", 0.1667, 0.6659, 0.0517], ["Ga", 0.3336, 0.0004, 0.0524], ["Ga", 0.1667, 0.1687, 0.051], ["Ga", 0.3334, 0.5, 0.0526], ["Ga", 0.4979, 0.8299, 0.0506], ["Ga", 0.4989, 0.3334, 0.0514], ["Ga", 0.6645, 0.6669, 0.052], ["Ga", 0.8327, 0.0003, 0.0518], ["Ga", 0.6678, 0.1659, 0.0516], ["Ga", 0.8335, 0.4991, 0.0528], ["Ga", 0.0013, 0.8349, 0.0522], ["Ga", 0.9989, 0.3316, 0.052], ["N", 0.0, 0.5, 0.0644], ["N", 0.1667, 0.8333, 0.0644], ["N", 0.0, 0.0, 0.0644], ["N", 0.1667, 0.3333, 0.0644], ["N", 0.3333, 0.6667, 0.0644], ["N", 0.3333, 0.1667, 0.0644], ["N", 0.5, 0.5, 0.0644], ["N", 0.6667, 0.8333, 0.0644], ["N", 0.5, 0.0, 0.0644], ["N", 0.6667, 0.3333, 0.0644], ["N", 0.8333, 0.6667, 0.0644], ["N", 0.8333, 0.1667, 0.0644], ["Ga", 0.0, 0.5, 0.1033], ["Ga", 0.1667, 0.8333, 0.1033], ["Ga", 0.0, 0.0, 0.1033], ["Ga", 0.1667, 0.3333, 0.1033], ["Ga", 0.3333, 0.6667, 0.1033], ["Ga", 0.3333, 0.1667, 0.1033], ["Ga", 0.5, 0.5, 0.1033], ["Ga", 0.6667, 0.8333, 0.1033], ["Ga", 0.5, 0.0, 0.1033], ["Ga", 0.6667, 0.3333, 0.1033], ["Ga", 0.8333, 0.6667, 0.1033], ["Ga", 0.8333, 0.1667, 0.1033], ["N", 0.1667, 0.6667, 0.1161], ["N", 0.3333, 1.0, 0.1161], ["N", 0.1667, 0.1667, 0.1161], ["N", 0.3333, 0.5, 0.1161], ["N", 0.5, 0.8333, 0.1161], ["N", 0.5, 0.3333, 0.1161], ["N", 0.6667, 0.6667, 0.1161], ["N", 0.8333, 1.0, 0.1161], ["N", 0.6667, 0.1667, 0.1161], ["N", 0.8333, 0.5, 0.1161], ["N", 0.0, 0.8333, 0.1161], ["N", 1.0, 0.3333, 0.1161], ["Ga", 0.1667, 0.6667, 0.155], ["Ga", 0.3333, 1.0, 0.155], ["Ga", 0.1667, 0.1667, 0.155], ["Ga", 0.3333, 0.5, 0.155], ["Ga", 0.5, 0.8333, 0.155], ["Ga", 0.5, 0.3333, 0.155], ["Ga", 0.6667, 0.6667, 0.155], ["Ga", 0.8333, 1.0, 0.155], ["Ga", 0.6667, 0.1667, 0.155], ["Ga", 0.8333, 0.5, 0.155], ["Ga", 0.0, 0.8333, 0.155], ["Ga", 1.0, 0.3333, 0.155], ["N", 0.0, 0.5, 0.1678], ["N", 0.1667, 0.8333, 0.1678], ["N", 0.0, 0.0, 0.1678], ["N", 0.1667, 0.3333, 0.1678], ["N", 0.3333, 0.6667, 0.1678], ["N", 0.3333, 0.1667, 0.1678], ["N", 0.5, 0.5, 0.1678], ["N", 0.6667, 0.8333, 0.1678], ["N", 0.5, 0.0, 0.1678], ["N", 0.6667, 0.3333, 0.1678], ["N", 0.8333, 0.6667, 0.1678], ["N", 0.8333, 0.1667, 0.1678], ["Ga", 0.0, 0.5, 0.2067], ["Ga", 0.1667, 0.8333, 0.2067], ["Ga", 0.0, 0.0, 0.2067], ["Ga", 0.1667, 0.3333, 0.2067], ["Ga", 0.3333, 0.6667, 0.2067], ["Ga", 0.3333, 0.1667, 0.2067], ["Ga", 0.5, 0.5, 0.2067], ["Ga", 0.6667, 0.8333, 0.2067], ["Ga", 0.5, 0.0, 0.2067], ["Ga", 0.6667, 0.3333, 0.2067], ["Ga", 0.8333, 0.6667, 0.2067], ["Ga", 0.8333, 0.1667, 0.2067], ["N", 0.1667, 0.6667, 0.2194], ["N", 0.3333, 1.0, 0.2194], ["N", 0.1667, 0.1667, 0.2194], ["N", 0.3333, 0.5, 0.2194], ["N", 0.5, 0.8333, 0.2194], ["N", 0.5, 0.3333, 0.2194], ["N", 0.6667, 0.6667, 0.2194], ["N", 0.8333, 1.0, 0.2194], ["N", 0.6667, 0.1667, 0.2194], ["N", 0.8333, 0.5, 0.2194], ["N", 0.0, 0.8333, 0.2194], ["N", 1.0, 0.3333, 0.2194], ["H", 0.3333, 1.0, 0.2397], ["H", 0.1667, 0.1667, 0.2397], ["H", 0.3333, 0.5, 0.2397], ["H", 0.5, 0.8333, 0.2397], ["H", 0.6667, 0.6667, 0.2397], ["H", 0.6667, 0.1667, 0.2397], ["H", 0.8333, 0.5, 0.2397], ["H", 0.0, 0.8333, 0.2397], ["H", 1.0, 0.3333, 0.2397], ["O", 0.2627, 0.5573, 0.5926], ["O", 0.789, 0.6045, 0.8195], ["O", 0.2453, 0.3765, 0.7599], ["P", 0.1607, 0.8073, 0.6783], ["O", 0.0334, 0.1956, 0.8899], ["P", 0.3373, 0.989, 0.9552], ["O", 0.5458, 0.1247, 0.7249], ["O", 0.6076, 0.8692, 0.7667], ["O", 0.2372, 0.9449, 0.6923], ["O", 0.0083, 0.2042, 0.8399], ["P", 0.6227, 0.8364, 0.7395], ["O", 0.2634, 0.2899, 0.6875], ["N", 0.8363, 0.2398, 0.5979], ["O", 0.8995, 0.2932, 0.8716], ["O", 0.969, 0.7404, 0.8546], ["O", 0.0943, 0.4909, 0.9232], ["O", 0.3808, 0.5778, 0.9215], ["P", 0.8383, 0.9889, 0.9525], ["N", 0.4687, 0.9581, 0.6567], ["P", 0.7032, 0.1061, 0.6147], ["P", 0.9395, 0.2958, 0.7284], ["O", 0.1707, 0.6942, 0.8603], ["P", 0.0988, 0.1842, 0.8185], ["P", 0.6721, 0.3502, 0.6242], ["O", 0.8208, 0.6717, 0.5926], ["O", 0.2523, 0.2893, 0.8244], ["O", 0.1357, 0.4608, 0.7966], ["O", 0.8782, 0.5638, 0.7752], ["Dy", 0.2462, 0.6003, 0.8929], ["P", 0.3814, 0.802, 0.6498], ["O", 0.9817, 0.5116, 0.5906], ["O", 0.5848, 0.9188, 0.7173], ["O", 0.0007, 0.1163, 0.6816], ["O", 0.5343, 0.6742, 0.7325], ["N", 0.943, 0.4576, 0.9644], ["P", 0.1289, 0.3663, 0.7754], ["O", 0.8089, 0.4817, 0.8614], ["N", 0.1874, 0.4842, 0.9725], ["O", 0.2594, 0.7401, 0.6721], ["O", 0.1272, 0.1267, 0.6344], ["O", 0.5583, 0.5776, 0.5962], ["P", 0.419, 0.317, 0.8251], ["N", 0.1687, 0.2965, 0.5936], ["N", 0.9904, 0.2556, 0.9458], ["O", 0.4764, 0.5399, 0.965], ["N", 0.6405, 0.1905, 0.6354], ["O", 0.3907, 0.0204, 0.8768], ["P", 0.6521, 0.089, 0.7153], ["P", 0.4176, 0.4818, 0.9369], ["O", 0.1197, 0.8275, 0.5958], ["O", 0.817, 0.5742, 0.9392], ["P", 0.92, 0.6556, 0.7989], ["O", 0.4995, 0.4173, 0.7286], ["O", 0.437, 0.036, 0.7841], ["P", 0.1157, 0.9375, 0.8069], ["N", 0.1029, 0.8268, 0.6482], ["O", 0.1432, 0.1266, 0.7229], ["O", 0.8421, 0.4268, 0.6305], ["P", 0.5564, 0.113, 0.6633], ["O", 0.7785, 0.8815, 0.7312], ["O", 0.4765, 0.0101, 0.9651], ["P", 0.8392, 0.8022, 0.714], ["Dy", 0.1226, 0.1473, 0.9246], ["N", 0.1924, 0.892, 0.828], ["P", 0.1204, 0.2048, 0.7004], ["N", 0.7378, 0.6347, 0.72], ["O", 0.9887, 0.319, 0.7585], ["O", 0.6743, 0.1235, 0.684], ["O", 0.7251, 0.8367, 0.591], ["O", 0.6193, 0.4188, 0.643], ["O", 0.0143, 0.0273, 0.5924], ["P", 0.8057, 0.4384, 0.9483], ["O", 0.6741, 0.3526, 0.9656], ["O", 0.3111, 0.1098, 0.9626], ["O", 0.2116, 0.8497, 0.9641], ["P", 0.5698, 0.5622, 0.7173], ["P", 0.2034, 0.4335, 0.6128], ["Dy", 0.3659, 0.1824, 0.7116], ["P", 0.1045, 0.7438, 0.8407], ["O", 0.9867, 0.0045, 0.9626], ["N", 0.6319, 0.3411, 0.5949], ["O", 0.2872, 0.335, 0.9398], ["O", 0.7167, 0.6409, 0.867], ["O", 0.0242, 0.6296, 0.8176], ["N", 0.7013, 0.8664, 0.9627], ["O", 0.8672, 0.0035, 0.9222], ["P", 0.8133, 0.611, 0.8509], ["O", 0.4892, 0.1901, 0.6749], ["O", 0.0682, 0.3088, 0.7125], ["O", 0.9262, 0.4207, 0.7209], ["N", 0.9836, 0.8149, 0.7932], ["O", 0.3073, 0.4412, 0.6328], ["O", 0.0616, 0.0307, 0.8238], ["P", 0.1732, 0.812, 0.6225], ["O", 0.5208, 0.2766, 0.885], ["O", 0.0419, 0.6893, 0.6931], ["O", 0.1689, 0.4236, 0.8656], ["O", 0.5288, 0.4693, 0.9216], ["Dy", 0.8236, 0.1811, 0.9104], ["N", 0.0662, 0.4105, 0.6275], ["P", 0.9383, 0.3965, 0.6117], ["O", 0.783, 0.3524, 0.9225], ["Dy", 0.925, 0.6103, 0.7304], ["O", 0.2556, 0.1374, 0.8909], ["O", 0.3686, 0.175, 0.845], ["O", 0.3441, 0.9882, 0.9241], ["Dy", 0.6903, 0.4761, 0.8992], ["O", 0.4545, 0.7199, 0.6493], ["O", 0.5265, 0.569, 0.6893], ["P", 0.3827, 0.1624, 0.8755], ["P", 0.4408, 0.9713, 0.9017], ["O", 0.9748, 0.8331, 0.7267], ["O", 0.0541, 0.1994, 0.7912], ["O", 0.7242, 0.7258, 0.6331], ["P", 0.0627, 0.4272, 0.9512], ["O", 0.592, 0.0625, 0.9074], ["N", 0.8588, 0.1503, 0.9602], ["O", 0.3924, 0.8208, 0.8989], ["O", 0.8365, 0.8355, 0.685], ["Dy", 0.9077, 0.9731, 0.6495], ["P", 0.0322, 0.2884, 0.8672], ["P", 0.3798, 0.1224, 0.7745], ["O", 0.2797, 0.14, 0.5949], ["N", 0.8018, 0.1523, 0.7272], ["Dy", 0.5113, 0.5466, 0.6482], ["O", 0.2093, 0.0484, 0.7866], ["P", 0.151, 0.1485, 0.605], ["P", 0.7086, 0.7024, 0.6032], ["N", 0.5944, 0.0048, 0.5942], ["O", 0.441, 0.2676, 0.798], ["O", 0.7679, 0.0459, 0.6336], ["N", 0.299, 0.788, 0.6214]]}, "structure_after_r2scan": {"lattice_angstrom": [[9.567, 5.524, 0.0], [-9.567, 5.524, 0.0], [0.0, 0.0, 50.263]], "sites_fractional": [["Ga", 0.9965, 0.4995, 0.5553], ["Ga", 0.1644, 0.8335, 0.5586], ["Ga", 0.9948, 0.9986, 0.5556], ["Ga", 0.1653, 0.3259, 0.557], ["Ga", 0.3229, 0.6502, 0.5602], ["Ga", 0.328, 0.1642, 0.5595], ["Ga", 0.5051, 0.5056, 0.5589], ["Ga", 0.6657, 0.8365, 0.5566], ["Ga", 0.51, 0.001, 0.5617], ["Ga", 0.6636, 0.334, 0.5594], ["Ga", 0.8331, 0.6658, 0.5556], ["Ga", 0.829, 0.173, 0.5608], ["N", 0.1672, 0.668, 0.5462], ["N", 0.3377, 0.9994, 0.5484], ["N", 0.1652, 0.1616, 0.5436], ["N", 0.3346, 0.4947, 0.5453], ["N", 0.4903, 0.8238, 0.5472], ["N", 0.4947, 0.3332, 0.5469], ["N", 0.6666, 0.6681, 0.5437], ["N", 0.8304, 0.0073, 0.5455], ["N", 0.6662, 0.1702, 0.5453], ["N", 0.8291, 0.4983, 0.5442], ["N", 0.0003, 0.8335, 0.5446], ["N", 0.9998, 0.3326, 0.5455], ["Ga", 0.1679, 0.6676, 0.5069], ["Ga", 0.3352, 0.0006, 0.508], ["Ga", 0.1674, 0.1665, 0.5059], ["Ga", 0.3343, 0.4997, 0.5068], ["Ga", 0.4977, 0.8319, 0.5077], ["Ga", 0.4992, 0.3336, 0.5075], ["Ga", 0.666, 0.6663, 0.5059], ["Ga", 0.8328, 0.0021, 0.5067], ["Ga", 0.6668, 0.1673, 0.5071], ["Ga", 0.8316, 0.499, 0.506], ["Ga", 0.0003, 0.8334, 0.5061], ["Ga", 0.9992, 0.3318, 0.5067], ["N", 0.0, 0.5, 0.4938], ["N", 0.1667, 0.8333, 0.4938], ["N", 0.0, 0.0, 0.4938], ["N", 0.1667, 0.3333, 0.4938], ["N", 0.3333, 0.6667, 0.4938], ["N", 0.3333, 0.1667, 0.4938], ["N", 0.5, 0.5, 0.4938], ["N", 0.6667, 0.8333, 0.4938], ["N", 0.5, 0.0, 0.4938], ["N", 0.6667, 0.3333, 0.4938], ["N", 0.8333, 0.6667, 0.4938], ["N", 0.8333, 0.1667, 0.4938], ["Ga", 0.0, 0.5, 0.4549], ["Ga", 0.1667, 0.8333, 0.4549], ["Ga", 0.0, 0.0, 0.4549], ["Ga", 0.1667, 0.3333, 0.4549], ["Ga", 0.3333, 0.6667, 0.4549], ["Ga", 0.3333, 0.1667, 0.4549], ["Ga", 0.5, 0.5, 0.4549], ["Ga", 0.6667, 0.8333, 0.4549], ["Ga", 0.5, 0.0, 0.4549], ["Ga", 0.6667, 0.3333, 0.4549], ["Ga", 0.8333, 0.6667, 0.4549], ["Ga", 0.8333, 0.1667, 0.4549], ["N", 0.1667, 0.6667, 0.4421], ["N", 0.3333, 1.0, 0.4421], ["N", 0.1667, 0.1667, 0.4421], ["N", 0.3333, 0.5, 0.4421], ["N", 0.5, 0.8333, 0.4421], ["N", 0.5, 0.3333, 0.4421], ["N", 0.6667, 0.6667, 0.4421], ["N", 0.8333, 1.0, 0.4421], ["N", 0.6667, 0.1667, 0.4421], ["N", 0.8333, 0.5, 0.4421], ["N", 0.0, 0.8333, 0.4421], ["N", 1.0, 0.3333, 0.4421], ["Ga", 0.1667, 0.6667, 0.4032], ["Ga", 0.3333, 1.0, 0.4032], ["Ga", 0.1667, 0.1667, 0.4032], ["Ga", 0.3333, 0.5, 0.4032], ["Ga", 0.5, 0.8333, 0.4032], ["Ga", 0.5, 0.3333, 0.4032], ["Ga", 0.6667, 0.6667, 0.4032], ["Ga", 0.8333, 1.0, 0.4032], ["Ga", 0.6667, 0.1667, 0.4032], ["Ga", 0.8333, 0.5, 0.4032], ["Ga", 0.0, 0.8333, 0.4032], ["Ga", 1.0, 0.3333, 0.4032], ["N", 0.0, 0.5, 0.3905], ["N", 0.1667, 0.8333, 0.3905], ["N", 0.0, 0.0, 0.3905], ["N", 0.1667, 0.3333, 0.3905], ["N", 0.3333, 0.6667, 0.3905], ["N", 0.3333, 0.1667, 0.3905], ["N", 0.5, 0.5, 0.3905], ["N", 0.6667, 0.8333, 0.3905], ["N", 0.5, 0.0, 0.3905], ["N", 0.6667, 0.3333, 0.3905], ["N", 0.8333, 0.6667, 0.3905], ["N", 0.8333, 0.1667, 0.3905], ["Ga", 0.0, 0.5, 0.3515], ["Ga", 0.1667, 0.8333, 0.3515], ["Ga", 0.0, 0.0, 0.3515], ["Ga", 0.1667, 0.3333, 0.3515], ["Ga", 0.3333, 0.6667, 0.3515], ["Ga", 0.3333, 0.1667, 0.3515], ["Ga", 0.5, 0.5, 0.3515], ["Ga", 0.6667, 0.8333, 0.3515], ["Ga", 0.5, 0.0, 0.3515], ["Ga", 0.6667, 0.3333, 0.3515], ["Ga", 0.8333, 0.6667, 0.3515], ["Ga", 0.8333, 0.1667, 0.3515], ["N", 0.1667, 0.6667, 0.3388], ["N", 0.3333, 1.0, 0.3388], ["N", 0.1667, 0.1667, 0.3388], ["N", 0.3333, 0.5, 0.3388], ["N", 0.5, 0.8333, 0.3388], ["N", 0.5, 0.3333, 0.3388], ["N", 0.6667, 0.6667, 0.3388], ["N", 0.8333, 1.0, 0.3388], ["N", 0.6667, 0.1667, 0.3388], ["N", 0.8333, 0.5, 0.3388], ["N", 0.0, 0.8333, 0.3388], ["N", 1.0, 0.3333, 0.3388], ["H", 0.3333, 1.0, 0.3185], ["H", 0.1667, 0.1667, 0.3185], ["H", 0.3333, 0.5, 0.3185], ["H", 0.5, 0.8333, 0.3185], ["H", 0.6667, 0.6667, 0.3185], ["H", 0.6667, 0.1667, 0.3185], ["H", 0.8333, 0.5, 0.3185], ["H", 0.0, 0.8333, 0.3185], ["H", 1.0, 0.3333, 0.3185], ["Ga", 0.9978, 0.4973, 0.0007], ["Ga", 0.172, 0.8329, 0.0011], ["Ga", 0.9988, 0.0046, 0.0], ["Ga", 0.1716, 0.3512, 0.9992], ["Ga", 0.3167, 0.6438, 0.9977], ["Ga", 0.3318, 0.164, 0.9994], ["Ga", 0.4997, 0.502, 0.9999], ["Ga", 0.668, 0.836, 0.9975], ["Ga", 0.5014, 0.9969, 0.002], ["Ga", 0.6676, 0.3319, 0.0007], ["Ga", 0.833, 0.6679, 0.0047], ["Ga", 0.8388, 0.1673, 0.9984], ["N", 0.1634, 0.6654, 0.013], ["N", 0.3341, 0.0016, 0.014], ["N", 0.1691, 0.1742, 0.0103], ["N", 0.3401, 0.4999, 0.0153], ["N", 0.4915, 0.8222, 0.0105], ["N", 0.4989, 0.3316, 0.0112], ["N", 0.6677, 0.6688, 0.0125], ["N", 0.8344, 0.0013, 0.0138], ["N", 0.6699, 0.1657, 0.0122], ["N", 0.8319, 0.5013, 0.0137], ["N", 0.0037, 0.8366, 0.0113], ["N", 0.9972, 0.3314, 0.0138], ["Ga", 0.1671, 0.6662, 0.0516], ["Ga", 0.3338, 0.0008, 0.0522], ["Ga", 0.1674, 0.1692, 0.0507], ["Ga", 0.3338, 0.5002, 0.0525], ["Ga", 0.4982, 0.8299, 0.0504], ["Ga", 0.4993, 0.3333, 0.0511], ["Ga", 0.6653, 0.6674, 0.0517], ["Ga", 0.833, 0.0007, 0.0516], ["Ga", 0.6685, 0.1665, 0.0514], ["Ga", 0.8337, 0.4995, 0.0525], ["Ga", 0.0016, 0.8351, 0.0519], ["Ga", 0.9993, 0.3319, 0.0517], ["N", 0.0, 0.5, 0.0644], ["N", 0.1667, 0.8333, 0.0644], ["N", 0.0, 0.0, 0.0644], ["N", 0.1667, 0.3333, 0.0644], ["N", 0.3333, 0.6667, 0.0644], ["N", 0.3333, 0.1667, 0.0644], ["N", 0.5, 0.5, 0.0644], ["N", 0.6667, 0.8333, 0.0644], ["N", 0.5, 0.0, 0.0644], ["N", 0.6667, 0.3333, 0.0644], ["N", 0.8333, 0.6667, 0.0644], ["N", 0.8333, 0.1667, 0.0644], ["Ga", 0.0, 0.5, 0.1033], ["Ga", 0.1667, 0.8333, 0.1033], ["Ga", 0.0, 0.0, 0.1033], ["Ga", 0.1667, 0.3333, 0.1033], ["Ga", 0.3333, 0.6667, 0.1033], ["Ga", 0.3333, 0.1667, 0.1033], ["Ga", 0.5, 0.5, 0.1033], ["Ga", 0.6667, 0.8333, 0.1033], ["Ga", 0.5, 0.0, 0.1033], ["Ga", 0.6667, 0.3333, 0.1033], ["Ga", 0.8333, 0.6667, 0.1033], ["Ga", 0.8333, 0.1667, 0.1033], ["N", 0.1667, 0.6667, 0.1161], ["N", 0.3333, 1.0, 0.1161], ["N", 0.1667, 0.1667, 0.1161], ["N", 0.3333, 0.5, 0.1161], ["N", 0.5, 0.8333, 0.1161], ["N", 0.5, 0.3333, 0.1161], ["N", 0.6667, 0.6667, 0.1161], ["N", 0.8333, 1.0, 0.1161], ["N", 0.6667, 0.1667, 0.1161], ["N", 0.8333, 0.5, 0.1161], ["N", 0.0, 0.8333, 0.1161], ["N", 1.0, 0.3333, 0.1161], ["Ga", 0.1667, 0.6667, 0.155], ["Ga", 0.3333, 1.0, 0.155], ["Ga", 0.1667, 0.1667, 0.155], ["Ga", 0.3333, 0.5, 0.155], ["Ga", 0.5, 0.8333, 0.155], ["Ga", 0.5, 0.3333, 0.155], ["Ga", 0.6667, 0.6667, 0.155], ["Ga", 0.8333, 1.0, 0.155], ["Ga", 0.6667, 0.1667, 0.155], ["Ga", 0.8333, 0.5, 0.155], ["Ga", 0.0, 0.8333, 0.155], ["Ga", 1.0, 0.3333, 0.155], ["N", 0.0, 0.5, 0.1678], ["N", 0.1667, 0.8333, 0.1678], ["N", 0.0, 0.0, 0.1678], ["N", 0.1667, 0.3333, 0.1678], ["N", 0.3333, 0.6667, 0.1678], ["N", 0.3333, 0.1667, 0.1678], ["N", 0.5, 0.5, 0.1678], ["N", 0.6667, 0.8333, 0.1678], ["N", 0.5, 0.0, 0.1678], ["N", 0.6667, 0.3333, 0.1678], ["N", 0.8333, 0.6667, 0.1678], ["N", 0.8333, 0.1667, 0.1678], ["Ga", 0.0, 0.5, 0.2067], ["Ga", 0.1667, 0.8333, 0.2067], ["Ga", 0.0, 0.0, 0.2067], ["Ga", 0.1667, 0.3333, 0.2067], ["Ga", 0.3333, 0.6667, 0.2067], ["Ga", 0.3333, 0.1667, 0.2067], ["Ga", 0.5, 0.5, 0.2067], ["Ga", 0.6667, 0.8333, 0.2067], ["Ga", 0.5, 0.0, 0.2067], ["Ga", 0.6667, 0.3333, 0.2067], ["Ga", 0.8333, 0.6667, 0.2067], ["Ga", 0.8333, 0.1667, 0.2067], ["N", 0.1667, 0.6667, 0.2194], ["N", 0.3333, 1.0, 0.2194], ["N", 0.1667, 0.1667, 0.2194], ["N", 0.3333, 0.5, 0.2194], ["N", 0.5, 0.8333, 0.2194], ["N", 0.5, 0.3333, 0.2194], ["N", 0.6667, 0.6667, 0.2194], ["N", 0.8333, 1.0, 0.2194], ["N", 0.6667, 0.1667, 0.2194], ["N", 0.8333, 0.5, 0.2194], ["N", 0.0, 0.8333, 0.2194], ["N", 1.0, 0.3333, 0.2194], ["H", 0.3333, 1.0, 0.2397], ["H", 0.1667, 0.1667, 0.2397], ["H", 0.3333, 0.5, 0.2397], ["H", 0.5, 0.8333, 0.2397], ["H", 0.6667, 0.6667, 0.2397], ["H", 0.6667, 0.1667, 0.2397], ["H", 0.8333, 0.5, 0.2397], ["H", 0.0, 0.8333, 0.2397], ["H", 1.0, 0.3333, 0.2397], ["O", 0.2608, 0.5504, 0.5932], ["O", 0.8307, 0.6433, 0.8188], ["O", 0.2178, 0.3946, 0.7597], ["P", 0.1423, 0.7893, 0.6775], ["O", 0.0546, 0.2002, 0.891], ["P", 0.3438, 0.9883, 0.9547], ["O", 0.5027, 0.0828, 0.7256], ["O", 0.5492, 0.8257, 0.7645], ["O", 0.2157, 0.9273, 0.6915], ["O", 0.0449, 0.2032, 0.8413], ["P", 0.5789, 0.7965, 0.738], ["O", 0.2253, 0.2537, 0.6896], ["N", 0.8322, 0.237, 0.5995], ["O", 0.9392, 0.3111, 0.8704], ["O", 0.0062, 0.7536, 0.8553], ["O", 0.1133, 0.5, 0.9227], ["O", 0.3987, 0.5875, 0.9228], ["P", 0.8449, 0.9985, 0.952], ["N", 0.4665, 0.9464, 0.6554], ["P", 0.7014, 0.1003, 0.6163], ["P", 0.9031, 0.2594, 0.7323], ["O", 0.1905, 0.6845, 0.8597], ["P", 0.1304, 0.1912, 0.8179], ["P", 0.6728, 0.3429, 0.6256], ["O", 0.8173, 0.6704, 0.5922], ["O", 0.2829, 0.3125, 0.8198], ["O", 0.091, 0.42, 0.8016], ["O", 0.9054, 0.5903, 0.7744], ["Dy", 0.2709, 0.6065, 0.8923], ["P", 0.369, 0.79, 0.6493], ["O", 0.9769, 0.5079, 0.5913], ["O", 0.5534, 0.8867, 0.7153], ["O", 0.9695, 0.0686, 0.6863], ["O", 0.4949, 0.6357, 0.7298], ["N", 0.9575, 0.4705, 0.9636], ["P", 0.0987, 0.3489, 0.7775], ["O", 0.8252, 0.4974, 0.8597], ["N", 0.1976, 0.4911, 0.9726], ["O", 0.2474, 0.7303, 0.6714], ["O", 0.1094, 0.1114, 0.6347], ["O", 0.5543, 0.5652, 0.5962], ["P", 0.4396, 0.3441, 0.8302], ["N", 0.1559, 0.2868, 0.594], ["N", 0.0014, 0.2646, 0.9459], ["O", 0.4966, 0.5486, 0.9653], ["N", 0.6412, 0.1845, 0.6372], ["O", 0.4139, 0.0405, 0.8777], ["P", 0.6171, 0.056, 0.7167], ["P", 0.4338, 0.4888, 0.9374], ["O", 0.1139, 0.8236, 0.5952], ["O", 0.8261, 0.5843, 0.9401], ["P", 0.96, 0.683, 0.7979], ["O", 0.4639, 0.3781, 0.7304], ["O", 0.5282, 0.0855, 0.8041], ["P", 0.1743, 0.9541, 0.8079], ["N", 0.0853, 0.8095, 0.6475], ["O", 0.1254, 0.1003, 0.7271], ["O", 0.8414, 0.4255, 0.6324], ["P", 0.5449, 0.0996, 0.6638], ["O", 0.7368, 0.8401, 0.7325], ["O", 0.4837, 0.0159, 0.9655], ["P", 0.7959, 0.7649, 0.7133], ["Dy", 0.1375, 0.1545, 0.9265], ["N", 0.2369, 0.8983, 0.8298], ["P", 0.0885, 0.1674, 0.7044], ["N", 0.7028, 0.597, 0.7203], ["O", 0.9503, 0.2763, 0.7625], ["O", 0.6539, 0.1082, 0.6863], ["O", 0.7089, 0.8263, 0.5913], ["O", 0.61, 0.4083, 0.6424], ["O", 0.0058, 0.0181, 0.5919], ["P", 0.8183, 0.4476, 0.9475], ["O", 0.6877, 0.3554, 0.9646], ["O", 0.3122, 0.1068, 0.9617], ["O", 0.22, 0.8488, 0.9642], ["P", 0.534, 0.5199, 0.7176], ["P", 0.2004, 0.4254, 0.6129], ["Dy", 0.3393, 0.1545, 0.7101], ["P", 0.1353, 0.7483, 0.8408], ["O", 0.9924, 0.0113, 0.9626], ["N", 0.6456, 0.3321, 0.5954], ["O", 0.3025, 0.344, 0.9418], ["O", 0.7567, 0.6738, 0.8666], ["O", 0.0532, 0.6427, 0.8168], ["N", 0.7082, 0.8757, 0.9624], ["O", 0.8752, 0.0134, 0.922], ["P", 0.8464, 0.6353, 0.8502], ["O", 0.4714, 0.1731, 0.6741], ["O", 0.0278, 0.2646, 0.716], ["O", 0.8975, 0.3891, 0.7247], ["N", 0.0431, 0.8438, 0.7919], ["O", 0.3023, 0.428, 0.6328], ["O", 0.1223, 0.0499, 0.824], ["P", 0.1616, 0.802, 0.6219], ["O", 0.5513, 0.2973, 0.8849], ["O", 0.0256, 0.6683, 0.6921], ["O", 0.2084, 0.4239, 0.8666], ["O", 0.5412, 0.4737, 0.9214], ["Dy", 0.8445, 0.1965, 0.9086], ["N", 0.0636, 0.4067, 0.6281], ["P", 0.9362, 0.3972, 0.6128], ["O", 0.8037, 0.37, 0.9211], ["Dy", 0.9038, 0.5882, 0.7288], ["O", 0.2888, 0.1581, 0.8963], ["O", 0.3728, 0.1973, 0.8488], ["O", 0.3531, 0.981, 0.924], ["Dy", 0.713, 0.5021, 0.8983], ["O", 0.4383, 0.7039, 0.649], ["O", 0.488, 0.5113, 0.6891], ["P", 0.4075, 0.1829, 0.8784], ["P", 0.4605, 0.9801, 0.9015], ["O", 0.9382, 0.8048, 0.7237], ["O", 0.0676, 0.1853, 0.7912], ["O", 0.7179, 0.717, 0.6328], ["P", 0.0756, 0.4368, 0.9506], ["O", 0.6093, 0.0737, 0.9089], ["N", 0.869, 0.161, 0.9599], ["O", 0.4157, 0.8321, 0.8962], ["O", 0.7802, 0.7953, 0.6846], ["Dy", 0.8922, 0.9482, 0.6513], ["P", 0.0661, 0.2947, 0.8674], ["P", 0.4692, 0.1549, 0.7881], ["O", 0.2712, 0.1352, 0.5955], ["N", 0.7608, 0.1188, 0.7311], ["Dy", 0.5068, 0.5435, 0.6484], ["O", 0.2893, 0.0651, 0.7893], ["P", 0.1387, 0.1376, 0.6055], ["P", 0.7016, 0.695, 0.6028], ["N", 0.6001, 0.0104, 0.5935], ["O", 0.4948, 0.3011, 0.8054], ["O", 0.7638, 0.0342, 0.6339], ["N", 0.2883, 0.7791, 0.621]]}, "definitions": "The barrier for holes is the channel's valence edge less the insulator's, and that for electrons is the insulator's conduction edge less the channel's. By our own rule, the glass's valence edge passes over one filled level for every 20 anions, which in oxides usually puts it 0.2 to 0.7 eV under the highest, and with nitrogen can put it further. Its conduction edge passes over up to as many empty levels that are spread over fewer than ten atoms.", "run_times": ["r²SCAN and HSE06 on the channel's crystal in our DFT code (4 atoms): 11 s on 16 vCPUs (Intel Xeon).", "melt, quench and vibrations of the glass with PET-MAD, 6 runs (108 atoms): 1,789 to 2,422 s each on 4 vCPUs (AMD EPYC).", "r²SCAN relaxation of the glass in our DFT code, 5 runs (108 atoms): 237 to 2,821 s each on 16 vCPUs (AMD EPYC, Intel Xeon).", "levels of the glass in our DFT code, once with HSE06 and twice with dielectric-dependent PBE0, 5 runs (108 atoms): 216 to 279 s each on 16 vCPUs (AMD EPYC).", "r²SCAN relaxation of the glass in our DFT code, with no result: 539 s on 16 vCPUs (AMD EPYC).", "melt and quench of the insulator on the channel with PET-MAD, 10 runs (300 atoms): 807 to 5,906 s each on 16 vCPUs (AMD EPYC, Intel Xeon).", "r²SCAN relaxation of the stack in our DFT code, 10 runs (390 atoms): 455 to 2,543 s each on 16 vCPUs (AMD EPYC, Intel Xeon)."]}